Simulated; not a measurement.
{"formula": "Ca3LaAl8", "space_group": "R3m", "property": "optical response and colour of a metal", "method": {"name": "r²SCAN", "program": "dft", "known_error": "In our tests on 21 metals, its reflectance near 633 nm missed the measured one by 4 percentage points in the median, but by 19 to 28 in copper, TiN and AuAl₂, and in an earlier test by 38 in VN."}, "notes": ["The spectrum is that of independent particles, without local fields or spin–orbit coupling. The free electrons' damping isn't calculated, but taken as 0.1 eV. The transitions between bands are smeared by 0.1 eV, and their lifetimes, which would smooth peaks and dips, are left out.", "A reflectance is a flat surface's at normal incidence, and the colour is that of its mirror reflection in daylight. They and ε are means over polarisations. The film is free-standing and has that mean ε, and the sunlight is AM1.5G. The sphere is far smaller than the wavelength, and a value for a range is a mean over photon energy.", "r²SCAN misplaces the f levels of La, so the transitions from or to them are unreliable.", "The lowest plasmon is taken as the first energy at which ε₁ rises through zero with an ε₂ under 2, or under 5 if that zero is sharp. The strongest peak of energy loss can lie far higher. Over 8 eV ε₁ often grazes zero, so the plasmon can be many eV wide, and another zero could have counted. Its energy hasn't been tested against measurement."], "values": {"unscreened_plasma_energy_of_free_electrons_eV": 4.19, "least_unscreened_plasma_energy_over_polarisations_eV": 3.9, "polarisation_of_plasmon_and_onset": "none, as they are those of the mean ε", "lowest_plasmon_eV": 13.17, "interband_onset_eV": null, "reflectance_percent": {"450 nm": 59, "550 nm": 59, "633 nm": 60, "650 nm": 60}, "permittivity_at_633_nm": {"ε1": -5.2, "ε2": 22}, "interband_ε2": {"0.5 eV": 111, "0.75 eV": 55, "1 eV": 29, "1.25 eV": 23, "1.5 eV": 26, "2 eV": 21, "3 eV": 13, "5 eV": 5.4}, "plasmonic_quality_−ε1/ε2_at_633_nm": 0.24, "colour_CIELAB": {"L*": 82, "a*": -1, "b*": 1, "C*": 1}, "sunlight_absorbed_by_an_opaque_piece_percent": 35, "daylight_through_a_10_nm_film_percent": 20, "width_of_hyperbolic_range_eV": 0.0, "absorption_of_a_small_sphere_in_water_um2_per_um3": {"400 to 700 nm": 15, "700 to 1350 nm": 5.2}, "mean_interband_ε2_from_800_to_2500_nm": 42}, "structure": {"cell": {"a": 5.673, "c": 27.807}, "sites": [["Ca", "3a", 0, 0, 0], ["Ca", "3a", 0, 0, 0.124], ["Ca", "3a", 0, 0, 0.4984], ["La", "3a", 0, 0, 0.6244], ["Al", "3a", 0, 0, 0.3118], ["Al", "3a", 0, 0, 0.8115], ["Al", "9b", 0.1664, 0.8336, 0.8945], ["Al", "9b", 0.1671, 0.8329, 0.3955]], "relaxed_in": "r²SCAN", "starting_structure": "a calculated one from the Alexandria database"}, "ground_state": {"method": "r²SCAN", "program": "dft", "energy_above_hull_meV_per_atom": 4, "magnetic_order": "none"}, "notes_on_the_results": {"notes": ["The free electrons' plasma energy is 4.19 eV (4.3 across c and 3.9 along c). With the transitions between bands, the lowest plasmon lies at 13.17 eV, where the mean ε₁ rises through zero and ε₂, with the free electrons' part, is 0.12.", "The mean ε₂ of the transitions between bands is already over 1 at 0.3 eV, the lowest energy that is looked at, so no onset is given. A clear window, in which it stays under 1 just above the plasmon, is looked for only where the plasmon lies under 5 eV.", "The absorption of a small sphere of it in water has no strong, clear peak between 0.5 and 5 eV, but rises to 82 μm² per μm³ by 5 eV. The sphere's plasmon needs ε₁ near −3.5 and a small ε₂."]}, "run_times": {"this_property": ["r²SCAN single point with independent-particle optics (12 atoms, 256 k-points, 137 bands, k·p interpolation between the k-points): 98 s on 4 vCPUs (AMD EPYC)."]}}